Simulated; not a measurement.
{"formula": "TiCr2", "space_group": "P6_3/mmc", "property": "relaxed structure and ground state", "method": {"name": "vdW-DF-cx", "program": "VASP 6.6.1", "in_general": "The crystal is relaxed with density functional theory in VASP, a plane-wave PAW code, using vdW-DF-cx, a nonlocal van der Waals functional, with spin. DFT starts from a learned potential's guess (PET-MAD or PET-OMat) where that lies near the starting structure, and from the starting structure too where the guess goes far. A few collinear magnetic orders are tried wherever a moment survives, and the relaxation keeps the starting symmetry unless such an order lowers it. All this is at 0 K, for perfectly ordered crystals, without zero-point energy, spin–orbit coupling or a Hubbard U. VASP gives the energies, forces and stresses, and our own optimiser moves the atoms and the cell, with the stress corrected for the finite cutoff."}, "structure": {"cell": {"a": 4.829, "c": 7.744}, "sites": [["Ti", "4f", "1/3", "2/3", 0.0605], ["Cr", "2a", 0, 0, 0], ["Cr", "6h", 0.8301, 0.6602, 0.25]], "relaxed_in": "vdW-DF-cx", "starting_structure": "a measured one from the Crystallography Open Database", "before_relaxation": {"space_group": "P6_3/mmc", "cell": {"a": 4.932, "c": 8.005}, "sites": [["Ti", "4f", "1/3", "2/3", 0.0625], ["Cr", "2a", 0, 0, 0], ["Cr", "6h", 0.833, 0.666, 0.25]]}}, "values": {"volume_Å3_per_atom": 13.03, "density_g_per_cm3": 6.45, "formation_energy_eV_per_atom": -0.087, "band_gap_eV": 0.0, "magnetic_order": "none"}, "measured": ["Measured at an unlisted temperature: a = 4.932 Å and c = 8.005 Å (Dopovidi Akademii Nauk Ukrains'koi RSR, Seriya A: Fiziko-Tekhnichni ta Matematichni Nauki, page 837, 1970; COD 1525361). The relaxed volume is 7.3% smaller. In the measured cell, the relaxed fractional coordinates put every atom within 0.03 Å of its measured place."], "notes_on_the_results": {"notes": ["Relaxed TiCr₂: space group P6_3/mmc, 12 atoms in the primitive cell, 13.03 Å³ per atom, 6.45 g/cm³", "Neighbours: Ti has 12 Cr (3 at 2.77 and 9 at 2.83 Å) and 4 Ti (1 at 2.93 and 3 at 2.94 Å). Cr1 has 6 Cr at 2.40 Å and 6 Ti at 2.83 Å [icosahedron]. Cr2 has 6 Cr (2 at 2.37, 2 at 2.40 and 2 at 2.46 Å) and 6 Ti (2 at 2.77 and 4 at 2.83 Å) [icosahedron].", "Formation energy: −0.087 eV per atom, from ω-Ti (space group P6/mmm; vdW-DF-cx puts this form 14 meV per atom lower than hcp Ti) and antiferromagnetic bcc Cr (space group Im-3m).", "Magnetism: no moments. No lower state came from starting with parallel or opposed spins.", "Band gap (vdW-DF-cx): none, so it is a metal. The density of states at the Fermi level, averaged over about 0.1 eV, is 0.59 per eV per atom."]}, "run_times": {"this_calculation": ["VASP, vdW-DF-cx single point, 15 runs (12 atoms): from 76 s (192 k-points, light settings) to 12 min (196 k-points, spin-polarised, light settings) on 16 vCPUs, summing to 62 min.", "VASP, vdW-DF-cx single point, 5 runs (24 atoms, 96 k-points, spin-polarised, light settings): 13 to 29 min each on 32 vCPUs (AMD EPYC), summing to 97 min.", "The learned potential PET-OMat, finite-difference Hessian to precondition DFT's relaxation, 2 runs (12 atoms): 10 to 11 s each on 4 vCPUs (AMD EPYC).", "VASP, vdW-DF-cx relaxation, 2 runs (12 atoms, 3 steps): 4.8 min (144 k-points) and 5.8 min (320 k-points) on 16 vCPUs.", "VASP, vdW-DF-cx single point with band energies (12 atoms, 320 k-points, bands at 88 k-points): 6.8 min on 16 vCPUs (Intel Xeon).", "Together these used 73 vCPU-hours."]}}